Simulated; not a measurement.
{"formula": "C16H13N3O2", "space_group": "P-1", "property": "band gap", "method": {"name": "HSE06, without phonons or spin–orbit coupling, but for the values that name the coupling", "program": "dft", "known_error": ""}, "notes": ["HSE06's band edges were sought on its k-mesh, at points where the ground state's bands lie at or near their edges, and where its own levels pointed to a narrower gap. So a place that symmetry doesn't fix is usually taken from those bands, and is only rough.", "Coordinates of k are in the reciprocal axes of the conventional cell."], "structure": {"cell": {"a": 7.757, "b": 9.697, "c": 9.813, "alpha": 119.21, "beta": 94.82, "gamma": 91.56}, "sites": [["C", "2i", 0.0368, 0.2191, 0.2191], ["C", "2i", 0.0576, 0.8086, 0.2781], ["C", "2i", 0.0805, 0.7575, 0.896], ["C", "2i", 0.1021, 0.7296, 0.1241], ["C", "2i", 0.1249, 0.768, 0.3879], ["C", "2i", 0.2143, 0.6063, 0.0812], ["C", "2i", 0.234, 0.6449, 0.3446], ["C", "2i", 0.2536, 0.5189, 0.9143], ["C", "2i", 0.2656, 0.7315, 0.8663], ["C", "2i", 0.2794, 0.5656, 0.1921], ["C", "2i", 0.325, 0.9883, 0.8653], ["C", "2i", 0.3557, 0.8296, 0.8123], ["C", "2i", 0.4099, 0.075, 0.809], ["C", "2i", 0.4486, 0.1535, 0.3557], ["C", "2i", 0.4718, 0.7584, 0.7014], ["C", "2i", 0.4764, -0.0047, 0.3036], ["H", "2i", -0.0223, 0.9027, 0.8021], ["H", "2i", -0.0082, 0.7026, 0.6608], ["H", "2i", 0.0337, 0.1009, 0.6914], ["H", "2i", 0.0888, 0.83, 0.5064], ["H", "2i", 0.1707, 0.2459, 0.2088], ["H", "2i", 0.1333, 0.4688, 0.8341], ["H", "2i", 0.2347, 0.046, 0.9512], ["H", "2i", 0.281, 0.6082, 0.4282], ["H", "2i", 0.333, 0.4214, 0.8959], ["H", "2i", 0.3652, 0.4701, 0.1579], ["H", "2i", 0.386, 0.1981, 0.8527], ["H", "2i", 0.4118, 0.931, 0.3515], ["H", "2i", 0.4938, 0.6348, 0.6569], ["O", "2i", 0.2748, 0.1567, 0.5367], ["O", "2i", 0.314, 0.3729, 0.5257], ["N", "2i", 0.0159, 0.7638, 0.0153], ["N", "2i", 0.3377, 0.2333, 0.4813], ["N", "2i", 0.3499, 0.6262, 0.879]], "relaxed_in": "r²SCAN+rVV10", "starting_structure": "a measured one from the Crystallography Open Database"}, "values": {"band_gap_eV": 2.8, "gap_type": "indirect, but nearly direct", "valence_top_at": "near k = (0.33, 0.33, 0.17)", "conduction_bottom_at": "zone-boundary point k = (0, 0, 0.5)", "least_direct_gap_eV": 2.82, "least_direct_gap_at": "zone-boundary point k = (0, 0, 0.5)", "band_gap_with_spin_orbit_eV": 2.8}, "ground_state": {"method": "r²SCAN+rVV10", "program": "dft", "energy_above_hull_meV_per_atom": 323, "band_gap_eV": 1.84, "magnetic_order": "none"}, "notes_on_the_results": {"notes": ["Spin–orbit coupling doesn't change the gap in r²SCAN on this structure, and so is taken not to change HSE06's.", "The remaining notes are on the crystal's structure and ground state.", "Its volume ends 8% smaller than in the measured structure from which it began. The calculation leaves out thermal and zero-point expansion."]}, "run_times": {"this_property": ["HSE06 single point with band energies (68 atoms, 18 k-points, bands at 8 k-points): 24 s on 32 vCPUs (AMD EPYC).", "r²SCAN single point, 2 runs (68 atoms): 11 s (64 k-points) and 23 s (3×3×3 k-mesh) on 16 vCPUs.", "r²SCAN single point with band energies, 2 runs (68 atoms, 3×3×3 k-mesh): 17 s (bands at 60 k-points) and 87 s (bands at 106 k-points) on 16 vCPUs.", "r²SCAN+SOC single point with band energies (68 atoms, 3×3×3 k-mesh, with a search for the band edges over many further k-points): 29 s on 16 vCPUs (AMD EPYC).", "Together these used 57 vCPU-minutes.", "Of these, the runs added for a study of the band edges with spin–orbit coupling (methods run: r²SCAN, r²SCAN+SOC) used 45 vCPU-minutes.", "A calculation may also rest on runs that weren't added for it."]}}